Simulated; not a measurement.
{"formula": "Cu8ZnAl4", "space_group": "Pmm2", "property": "plasma frequency and Fermi velocity", "method": {"name": "r²SCAN", "program": "The DFT code and BoltzTraP2 26.3.1", "known_error": "In our tests on 28 metals, its plasma frequencies missed the measured ones by 13% in the median and were mostly too high, most of all in the magnets Fe and FeSn, at 1.7 and 2.6 times the measured."}, "notes": ["BoltzTraP2 interpolated the bands from 567 irreducible k-points. The sums over the Fermi surface are at 300 K, without spin–orbit coupling. The plasma frequency is Drude's, unscreened. All electrons are taken to have one mean free path λ, which isn't calculated. Correlations that make electrons heavier are left out."], "values": {"plasma_frequency_eV": 5.77, "rms_fermi_velocity_1e5_m_per_s": 8.53, "resistivity_times_mean_free_path_1e-16_ohm_m2": 13.5, "lowest_plasma_frequency_eV": 4.99, "highest_plasma_frequency_eV": 6.91, "resistivity_times_mean_free_path_along_best_axis_1e-16_ohm_m2": 10.1, "resistivity_times_mean_free_path_along_worst_axis_1e-16_ohm_m2": 17.3}, "structure": {"cell": {"a": 2.822, "b": 4.084, "c": 14.616}, "sites": [["Cu", "1a", 0, 0, 0], ["Cu", "1a", 0, 0, 0.2884], ["Cu", "1b", 0, 0.5, 0.1057], ["Cu", "1b", 0, 0.5, 0.706], ["Cu", "1c", 0.5, 0, 0.428], ["Cu", "1c", 0.5, 0, 0.7024], ["Cu", "1d", 0.5, 0.5, 0.255], ["Cu", "1d", 0.5, 0.5, 0.5566], ["Zn", "1a", 0, 0, 0.8373], ["Al", "1a", 0, 0, 0.5674], ["Al", "1b", 0, 0.5, 0.4047], ["Al", "1c", 0.5, 0, 0.1447], ["Al", "1d", 0.5, 0.5, 0.9521]], "relaxed_in": "r²SCAN", "starting_structure": "a calculated one from the Alexandria database"}, "ground_state": {"method": "r²SCAN", "program": "dft", "energy_above_hull_meV_per_atom": 97, "magnetic_order": "none"}, "notes_on_the_results": {"notes": ["The plasma frequency is 6.91 eV along b, 5.21 along a and 4.99 along c, with a root mean square of 5.77. On their own k-mesh, these sums have 0.23 states per eV and atom at the Fermi level.", "The resistivity times λ is 10.1 × 10⁻¹⁶ Ω m² along b, 15.4 along a and 17.3 along c, with a harmonic mean of 13.5."]}, "run_times": {"this_property": ["r²SCAN single point with band energies, 5 runs (13 atoms, 252 k-points): from 17 s (bands at 234 k-points) to 57 s (bands at 320 k-points) on 16 vCPUs, summing to 2.9 min.", "BoltzTraP2, band interpolation and Boltzmann transport, 3 runs (13 atoms, 8 bands): from 17 s (234 irreducible k-points) to 19 s (100 irreducible k-points) on 4 vCPUs (Intel Xeon), summing to 54 s.", "Together these used 50 vCPU-minutes."]}}